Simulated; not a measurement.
{"formula": "HgZn2Te3", "space_group": "Cc", "property": "lattice thermal conductivity", "of": {"temperature_K": 600}, "method": {"name": "the phonons' Boltzmann equation with three-phonon, four-phonon and isotope scattering, and wave-like tunnelling between branches, on forces from r²SCAN+rVV10", "program": "The DFT code, phono3py 4.13 and FourPhonon 1.3, with our own scripts for the force constants", "known_error": "In our tests near 300 K, some in PBEsol, crystals that were too anharmonic for this method or had imaginary modes came out at 0.3 to 4 times the measured value."}, "notes": ["Hg and Zn are ordered here on sites with like surroundings, over which a real sample may mix them at random. The conductivity is the ordered model's. Scattering by disorder is left out, so the disordered alloy's may be several times lower, above all where it mixes unlike masses.", "An element's sites are numbered in the order in which the structure lists them.", "Wavevectors q are in the reciprocal axes of the conventional cell. After ≡ comes the shortest equivalent one.", "The values leave out spin–orbit coupling.", "The remaining notes are on the crystal's structure and ground state.", "Without spin–orbit coupling, a narrow gap in r²SCAN+rVV10 of a compound of Sb, Te, Hg or Tl can be too wide as well as too narrow.", "With spin–orbit coupling a gap in r²SCAN+rVV10 is usually too narrow, so it needn't be nearer the real one than the gap without."], "caution": "Some of these results are doubtful; see the notes after them.", "structure": {"cell": {"a": 7.609, "b": 13.22, "c": 7.603, "beta": 109.23}, "sites": [["Hg", "4a", 0, 0.0868, 0], ["Zn", "4a", 0.0021, 0.2538, 0.5027], ["Zn", "4a", 0.0018, 0.417, 0.0013], ["Te", "4a", 0.1088, 0.418, 0.3689], ["Te", "4a", 0.1344, 0.2604, 0.871], ["Te", "4a", 0.1372, 0.0925, 0.3911]], "relaxed_in": "r²SCAN+rVV10", "starting_structure": "a calculated one from the Alexandria database"}, "values": {"conductivity_W_per_m_K": null}, "ground_state": {"method": "r²SCAN+rVV10", "program": "dft", "energy_above_hull_meV_per_atom": 4, "magnetic_order": "none"}, "notes_on_the_results": {"notes": ["The conductivity isn't settled, since in displacements as large as thermal motion's at 600 K the cubic forces are 32.6% of the harmonic ones, and we trust force constants of the lattice at rest only up to 30%. Its phonons' widths are on average 6.1% of their frequencies. The fitted force constants give no imaginary phonon.", "The solution itself came to 0.79 W/(m K), as a mean over directions. That and the figures below may be far off, and count as no values. In our tests, crystals that were too anharmonic mostly came out at 0.4 to 0.9 times their measured conductivities, but CuI at 4 times. The force constants were fitted to the forces in 142 randomly displaced supercells, with Born charges found by perturbation theory with r²SCAN.", "By direction, the solution came to 0.82 W/(m K) along a, 0.71 along b and 0.83 along c, and its principal values are 0.71, 0.81 and 0.85. The lowest lies along b.", "The heat capacity is 1.37 MJ/(m³ K). In displacements as large as classical thermal motion's, the cubic forces are 33% of the harmonic ones. The strongest bonds set that figure, which says little of a loosely held atom. Over all the modes, most of which carry little heat, the phonons' widths are on average 6.1% of their frequencies, and would be 3.5% without four-phonon scattering. Four-phonon collisions make 34% of the scattering of those that carry the heat.", "Half of the heat is carried by phonons below 19 cm⁻¹, and nine tenths below 79, in a spectrum that reaches 198 and whose widest gap runs from 144 to 164. Half is carried by free paths of over 39 nm, in modes that hold 0.30% of the heat capacity. Half is carried by phonons that are faster than 1.6 km/s, and half by those that live longer than 18 ps. These medians follow whichever modes still carry the heat, so more scattering can raise them.", "By frequency, in steps of 10 cm⁻¹ from zero, the shares of the heat are 12, 42, 12, 3, 5, 4, 5, 7 and 5%, with 5% above 90. By branch, counted from the lowest at each wavevector, the first 6 carry 29, 25, 12, 1, 1 and 1%, and the other 30 together 30%.", "These are the 8 modes with the largest shares of the heat on this mesh of 810 wavevectors, each with its number of equivalent wavevectors, its frequency, speed and lifetime, and their joint share: branch 3 at q = (0, 1/5, 0), ×2, 17 cm⁻¹, 3.3 km/s, 41 ps, 3.7%; branch 1 at q = (1/9, 0, 0), ×2, 8 cm⁻¹, 1.6 km/s, 140 ps, 2.9%; branch 1 at q = (1/9, 1/5, 0), ×4, 11 cm⁻¹, 1.8 km/s, 63 ps, 2.7%; branch 3 at q = (1/9, 0, 0), ×2, 19 cm⁻¹, 3.6 km/s, 26 ps, 2.5%; branch 2 at q = (1/9, 1/5, 0), ×4, 15 cm⁻¹, 2.0 km/s, 48 ps, 2.5%; branch 2 at q = (1/9, 0, 0), ×2, 8 cm⁻¹, 1.6 km/s, 120 ps, 2.5%; branch 1 at q = (0, 1/5, 1/9), ×4, 11 cm⁻¹, 1.8 km/s, 59 ps, 2.4%; branch 1 at q = (0, 0, 1/9), ×2, 8 cm⁻¹, 1.5 km/s, 140 ps, 2.4%. The modes nearest Γ also stand for the longer waves that the mesh misses, so their shares, and those of the lowest frequencies, depend on the mesh. The four-phonon rates are sampled at random, so the lifetime and share of a mode that is scattered mostly that way can be far off.", "It would be 59% higher without four-phonon scattering, the same with one isotope of each element, and the same by relaxation times, which treat every collision as resisting the flow. Tunnelling between modes gives 17% of it, or 0.13 W/(m K), which is left out of the shares of the heat above. Our own correction for the longest sound waves, which phono3py's mesh samples poorly, gives 14% of the conductivity. In grains of 100 nm, whose walls scatter every phonon, it is 0.57 W/(m K), or 72% as much. Of the heat in those grains, tunnelling aside, half is carried below 29 cm⁻¹ and nine tenths below 85, and the lowest three branches carry 50%. With the bulk crystal's tunnelling, the conductivity within such a grain is 0.58 W/(m K) along a, 0.51 along b and 0.62 along c. Tunnelling isn't calculated again for the mean values without four-phonon scattering, with one isotope of each element and in grains, but is held at 0.13 W/(m K).", "By the fitted force constants, the lowest optical mode at Γ is 26 cm⁻¹, moving the atoms mostly along a, with 63% of its kinetic energy on Hg and 32% on Te (20% on Te1); and the lowest mode of the waves that double the cell, at the zone-boundary point q = (1, 0, 0) ≡ (0, 1, 0), is 23 cm⁻¹, with 69% of its kinetic energy on Hg and 29% on Te (25% on Te3). Under 40 cm⁻¹ the fit can be off by tens of cm⁻¹, and can hide a weak instability.", "At 600 K its phonons are strongly damped. Heat then also shifts their frequencies, which is left out, and can change the value by a third or more.", "A separate calculation of its harmonic spectrum, by frozen waves, found no imaginary mode at its own wavevectors."]}, "run_times": {"this_property": ["Drawing of randomly displaced supercells: 2 s on 4 vCPUs (AMD EPYC).", "r²SCAN+rVV10 single point, 146 runs: from 9 s (36 atoms, 6 k-points) to 52 s (60 atoms, 12 k-points) on 16 vCPUs, summing to 54 min.", "r²SCAN DFPT permittivity and Born charges with their ground state (12 atoms, 4×4×4 k-mesh, further k-points of its own for the field's response): 2.6 min on 16 vCPUs (AMD EPYC).", "phono3py and FourPhonon, phonon Boltzmann transport with three-phonon scattering and randomly sampled four-phonon processes, after a fit of force constants to given forces (12 atoms, 810 three-phonon q-points): 8.1 min on 16 vCPUs (Intel Xeon).", "Together these used 17 vCPU-hours."]}}